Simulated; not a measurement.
{"material": "ScCu on AlGaN₂(10-10)", "family": "contacts to nitride semiconductors", "design": {"semiconductor": "AlGaN2", "face": "(10-10)", "contact": "ScCu"}, "name": "ScCu on AlGaN₂(10-10)", "semiconductor": "AlGaN2", "semiconductor_face": "(10-10)", "contact": "ScCu", "contact_structure": "relaxed from COD 1523972", "contact_space_group": "Pm-3m", "spin": "none, so any magnetic order is left out", "terminating_element": null, "segregated_element": null, "method": "Periodic cells of alternating semiconductor and contact, each with two interfaces and its own orientation of the contact, which takes the strain. The learned potential PET-MAD chose each cell's endings and arrangement. Our DFT code then relaxed all but the semiconductor's middle in r²SCAN (PAW, 480 eV). A barrier joins r²SCAN's Fermi level to the bulk's HSE06 band edges through the electrostatic potential in that middle, with spin–orbit coupling in the valence edge. It is the named face's, and the interface energy is the mean of that face's and the opposite one's. The interface energy is against the bulk semiconductor and the strained contact, whose strain energy is the learned potential's, at the chemical potentials given, which are in the middle of any range that is left free, and against the pure element for any added atoms. That with no reservoir has each cell at the potentials that favour it least, of those that the two crystals allow with the difference between the two mixed elements held as given. A relaxation has settled once its forces are under 0.12 eV/Å and the next step promises under 0.03 eV, or once they are under 0.35 eV/Å and two steps have gained under 0.03 eV.", "check_against_measurements": {"summary": "This method failed its comparison with measurements on such contacts. Against published electron barriers of 13 contacts on GaN and AlN, it was 1.16 eV off (root mean square), though studies of n-type and p-type layers differ by more than that among themselves. Within one study, the difference between two contacts was 1.00 eV off, which is worse than the 0.42 eV of predicting none. AlGaN₂, BN, most compounds and interface energies are unchecked. That comparison came before the search was made to favour stoichiometric faces, and a rerun of most of its cases was still worse than predicting none. The calculated gaps of GaN and AlN are 3.15 and 5.61 eV, against a measured 3.43 (Liu et al., MRS Proceedings) and 6.02 (Physical Review B 82, 075208, 2010). So these values are this method's, and aren't known to be a real contact's.", "properties": {}}, "notes": ["this face is nonpolar, but the ordered crystal's two sides differ, so the barrier is one side's, and is rough, as the potential's slope in the semiconductor's middle is followed in a straight line to the face", "every interface is clean and at 0 K; the search lets the outer 3 to 4 Å of each crystal mix, which for a reactive metal can take up most or all of the contact, as that may be only 11 Å thick", "the search is short and can miss the lowest arrangement, and the barriers have no image lowering or band bending", "the k-mesh is shifted to leave out the zone's centre, so states at a band's very edge aren't sampled; a negative barrier means that the Fermi level lies in the band, and its size is rough", "VASP supplied the band edges' small steps from the k-mesh to the true extrema, and the spin–orbit shift", "the two mixed elements' chemical potentials differ as the energies of formation of AlN and GaN do, or as nearly as the contact allows", "in choosing the cells, any more or less N than a stoichiometric face has was priced at whichever end of the semiconductor's range of chemical potentials favours it least", "AlGaN₂ is an ordered crystal, which stands for the alloy with equal parts"], "caution": "Some of these results are doubtful; see the notes after them.", "electron_barrier_eV": 1.11, "hole_barrier_eV": 3.08, "hse06_band_gap_eV": 4.18, "interface_energy_J_per_m2": -1.06, "interface_energy_with_no_reservoir_J_per_m2": -0.68, "values_are": "means over the cells", "cells_without_a_result": 0, "barrier_standard_error_eV": 0.27, "barrier_standard_error_is": "from the 0.27 eV by which such a contact's cells usually scatter", "chemical_potentials_against_the_elements_eV": {"Al": -2.6, "Ga": -0.65, "N": -0.65, "Sc": -0.29, "Cu": -0.29}, "cells": [{"contact_face": "(100)", "contact_strains_percent": [5.0, -2.8], "area_angstrom2": 64.1, "formula": "Al32Cu24Ga35N69Sc30", "electron_barrier_eV": 1.11, "hole_barrier_eV": 3.08, "interface_energy_J_per_m2": -1.06, "rough_electron_barrier_at_the_opposite_face_eV": 1.98, "k_mesh": [4, 4, 1], "largest_force_eV_per_angstrom": 0.071, "relaxation_settled": true, "thickest_mixed_layer_angstrom": 2.5, "contact_atoms": 54, "contact_atoms_over_3.6_angstrom_from_the_semiconductors": 24, "structure_from_the_learned_potential": {"lattice_angstrom": [[6.291, 0.0, 0.0], [0.0, 10.195, 0.0], [-0.314, 3.66, 38.063]], "species": ["Sc", "Sc", "Sc", "Sc", "Sc", "Sc", "Cu", "Cu", "Cu", "Cu", "Cu", "Cu", "Ga", "Sc", "Sc", "Sc", "Sc", "N", "Sc", "Ga", "Ga", "N", "Sc", "N", "N", "N", "N", "N", "Al", "Al", "N", "Al", "Al", "N", "N", "N", "N", "N", "Ga", "Ga", "Ga", "Ga", "Al", "N", "Al", "N", "Al", "N", "Al", "N", "Ga", "N", "Ga", "N", "Ga", "N", "Ga", "N", "Al", "N", "Al", "N", "Al", "N", "Al", "N", "Ga", "N", "Ga", "N", "Ga", "N", "Ga", "N", "Al", "N", "Al", "N", "Al", "N", "Al", "N", "Ga", "N", "Ga", "N", "Ga", "N", "Ga", "N", "Al", "N", "Al", "N", "Al", "N", "Al", "N", "Ga", "N", "Ga", "N", "Ga", "N", "Ga", "N", "Al", "N", "Al", "N", "Al", "N", "Al", "N", "Ga", "N", "Ga", "N", "Ga", "N", "Ga", "N", "Al", "Al", "Al", "Al", "N", "N", "N", "N", "N", "N", "N", "Ga", "N", "Ga", "Ga", "Ga", "Al", "Al", "Al", "Al", "N", "N", "N", "N", "N", "N", "Ga", "N", "N", "Ga", "Sc", "Sc", "Sc", "Sc", "Sc", "Sc", "Ga", "Cu", "Ga", "Cu", "Cu", "Cu", "Cu", "Cu", "Sc", "Sc", "Sc", "Sc", "Sc", "Sc", "Cu", "Cu", "Cu", "Cu", "Cu", "Cu", "Sc", "Sc", "Sc", "Sc", "Sc", "Sc", "Cu", "Cu", "Cu", "Cu", "Cu", "Cu"], "cartesian_positions_angstrom": [[3.418, 8.032, -15.465], [0.203, 7.951, -15.232], [3.434, 1.43, -15.062], [3.493, 4.714, -15.014], [0.322, 1.32, -15.006], [0.345, 4.6, -14.98], [4.869, 9.763, -13.95], [1.85, 9.501, -13.786], [1.848, 6.546, -13.679], [1.861, 3.008, -13.349], [5.352, 2.903, -13.087], [6.209, 7.931, -12.651], [3.645, 7.977, -12.707], [6.258, 5.337, -11.735], [3.14, 0.72, -11.719], [3.199, 5.003, -11.641], [6.229, 0.24, -11.658], [3.1, 2.891, -11.581], [1.726, 7.654, -10.616], [4.821, 2.637, -10.542], [4.874, 7.631, -10.531], [1.574, 5.492, -10.454], [1.387, 2.763, -10.457], [1.527, 0.629, -10.445], [4.726, 5.65, -10.41], [4.683, 0.633, -10.405], [4.724, 8.307, -8.711], [1.582, 8.316, -8.684], [4.705, 10.215, -8.642], [1.565, 10.224, -8.642], [4.714, 3.209, -8.664], [4.724, 5.109, -8.612], [1.575, 5.12, -8.572], [1.563, 3.241, -8.521], [6.278, 0.574, -7.718], [3.138, 0.572, -7.718], [3.156, 5.696, -7.709], [6.287, 5.698, -7.708], [0.009, 7.655, -7.738], [3.157, 7.652, -7.734], [3.152, 2.53, -7.707], [6.267, 2.532, -7.683], [3.145, 0.008, -5.894], [3.15, 8.308, -5.926], [3.149, 5.107, -5.888], [3.154, 3.211, -5.907], [-0.001, 0.006, -5.893], [-0.002, 8.308, -5.926], [-0.001, 5.113, -5.887], [-0.01, 3.217, -5.897], [1.573, 7.647, -4.994], [1.573, 5.681, -4.994], [1.573, 2.55, -4.994], [1.573, 0.584, -4.994], [4.718, 7.647, -4.994], [4.718, 5.681, -4.994], [4.718, 2.55, -4.994], [4.718, 0.584, -4.994], [4.718, 0.012, -3.178], [4.718, 8.314, -3.178], [4.718, 5.109, -3.178], [4.718, 3.217, -3.178], [1.573, 0.012, -3.178], [1.573, 8.314, -3.178], [1.573, 5.109, -3.178], [1.573, 3.217, -3.178], [3.145, 7.647, -2.27], [3.145, 5.681, -2.27], [3.145, 2.55, -2.27], [3.145, 0.584, -2.27], [0.0, 7.647, -2.27], [0.0, 5.681, -2.27], [0.0, 2.55, -2.27], [0.0, 0.584, -2.27], [0.0, 0.012, -0.454], [0.0, 8.314, -0.454], [0.0, 5.109, -0.454], [0.0, 3.217, -0.454], [3.145, 0.012, -0.454], [3.145, 8.314, -0.454], [3.145, 5.109, -0.454], [3.145, 3.217, -0.454], [4.718, 7.647, 0.454], [4.718, 5.681, 0.454], [4.718, 2.55, 0.454], [4.718, 0.584, 0.454], [1.573, 7.647, 0.454], [1.573, 5.681, 0.454], [1.573, 2.55, 0.454], [1.573, 0.584, 0.454], [1.573, 0.012, 2.27], [1.573, 8.314, 2.27], [1.573, 5.109, 2.27], [1.573, 3.217, 2.27], [4.718, 0.012, 2.27], [4.718, 8.314, 2.27], [4.718, 5.109, 2.27], [4.718, 3.217, 2.27], [0.0, 7.647, 3.178], [0.0, 5.681, 3.178], [0.0, 2.55, 3.178], [0.0, 0.584, 3.178], [3.145, 7.647, 3.178], [3.145, 5.681, 3.178], [3.145, 2.55, 3.178], [3.145, 0.584, 3.178], [3.145, 0.012, 4.994], [3.145, 8.314, 4.994], [3.145, 5.109, 4.994], [3.145, 3.217, 4.994], [0.0, 0.012, 4.994], [0.0, 8.314, 4.994], [0.0, 5.109, 4.994], [0.0, 3.217, 4.994], [1.574, 7.648, 5.89], [1.573, 5.685, 5.917], [1.574, 2.556, 5.891], [1.574, 0.59, 5.898], [4.717, 7.649, 5.894], [4.716, 5.686, 5.918], [4.717, 2.556, 5.892], [4.717, 0.589, 5.9], [4.715, 10.203, 7.679], [1.579, 10.205, 7.677], [1.577, 5.102, 7.709], [4.715, 5.104, 7.71], [1.575, 3.213, 7.729], [4.713, 3.214, 7.731], [1.578, 8.313, 7.735], [4.716, 8.311, 7.744], [0.002, 0.598, 8.579], [3.146, 0.59, 8.598], [6.291, 5.684, 8.637], [0.007, 7.64, 8.619], [3.144, 5.68, 8.656], [6.291, 2.569, 8.627], [3.141, 7.64, 8.637], [3.143, 2.563, 8.644], [0.003, 10.19, 10.312], [3.149, 10.198, 10.356], [6.292, 5.086, 10.4], [3.147, 5.074, 10.429], [6.288, 3.213, 10.477], [0.017, 8.292, 10.472], [3.135, 3.209, 10.487], [3.133, 8.289, 10.499], [4.721, 0.481, 11.409], [1.586, 0.497, 11.419], [4.731, 7.68, 11.42], [4.723, 5.623, 11.472], [1.562, 5.578, 11.477], [1.556, 7.695, 11.543], [4.722, 2.612, 11.634], [1.56, 2.657, 11.67], [0.071, 10.151, 12.942], [3.174, 9.935, 13.087], [6.255, 5.455, 13.217], [3.034, 5.805, 13.247], [5.003, 8.042, 13.938], [1.366, 7.964, 14.013], [6.071, 2.378, 14.224], [1.854, 3.526, 14.565], [4.266, 3.867, 14.607], [5.033, 10.211, 15.247], [1.412, 10.199, 15.239], [4.707, 6.257, 15.357], [3.256, 1.769, 16.207], [3.186, 8.431, 16.231], [-0.055, 4.614, 16.459], [0.087, 8.115, 16.441], [2.939, 5.028, 16.639], [0.092, 1.606, 16.879], [4.596, 3.324, 18.277], [4.719, 9.989, 17.945], [4.765, 6.554, 18.028], [1.629, 3.322, 18.337], [1.638, 9.951, 17.93], [1.465, 6.601, 18.25], [3.129, 1.426, 19.507], [3.141, 8.298, 19.604], [3.123, 4.987, 19.853], [-0.031, 1.561, 19.861], [-0.009, 8.408, 19.67], [-0.037, 4.988, 19.788], [4.688, 3.329, 21.382], [4.664, 9.843, 21.27], [4.711, 6.789, 21.324], [1.526, 3.298, 21.375], [1.577, 9.837, 21.38], [1.57, 6.797, 21.304]]}, "structure_relaxed_in_r2scan": {"lattice_angstrom": [[6.291, 0.0, 0.0], [0.0, 10.195, 0.0], [-0.291, 3.621, 37.965]], "species": ["Sc", "Sc", "Sc", "Sc", "Sc", "Sc", "Cu", "Cu", "Cu", "Cu", "Cu", "Cu", "Ga", "Sc", "Sc", "Sc", "Sc", "N", "Sc", "Ga", "Ga", "N", "Sc", "N", "N", "N", "N", "N", "Al", "Al", "N", "Al", "Al", "N", "N", "N", "N", "N", "Ga", "Ga", "Ga", "Ga", "Al", "N", "Al", "N", "Al", "N", "Al", "N", "Ga", "N", "Ga", "N", "Ga", "N", "Ga", "N", "Al", "N", "Al", "N", "Al", "N", "Al", "N", "Ga", "N", "Ga", "N", "Ga", "N", "Ga", "N", "Al", "N", "Al", "N", "Al", "N", "Al", "N", "Ga", "N", "Ga", "N", "Ga", "N", "Ga", "N", "Al", "N", "Al", "N", "Al", "N", "Al", "N", "Ga", "N", "Ga", "N", "Ga", "N", "Ga", "N", "Al", "N", "Al", "N", "Al", "N", "Al", "N", "Ga", "N", "Ga", "N", "Ga", "N", "Ga", "N", "Al", "Al", "Al", "Al", "N", "N", "N", "N", "N", "N", "N", "Ga", "N", "Ga", "Ga", "Ga", "Al", "Al", "Al", "Al", "N", "N", "N", "N", "N", "N", "Ga", "N", "N", "Ga", "Sc", "Sc", "Sc", "Sc", "Sc", "Sc", "Ga", "Cu", "Ga", "Cu", "Cu", "Cu", "Cu", "Cu", "Sc", "Sc", "Sc", "Sc", "Sc", "Sc", "Cu", "Cu", "Cu", "Cu", "Cu", "Cu", "Sc", "Sc", "Sc", "Sc", "Sc", "Sc", "Cu", "Cu", "Cu", "Cu", "Cu", "Cu"], "cartesian_positions_angstrom": [[3.431, 8.119, -15.424], [0.221, 7.976, -15.23], [3.461, 1.471, -14.992], [3.488, 4.801, -14.982], [0.349, 1.317, -14.96], [0.361, 4.653, -14.951], [4.899, 9.799, -13.938], [1.819, 9.455, -13.714], [1.858, 6.596, -13.679], [1.87, 3.042, -13.314], [5.5, 2.872, -12.993], [6.198, 7.948, -12.652], [3.663, 8.007, -12.712], [6.259, 5.365, -11.739], [3.126, 0.716, -11.707], [3.188, 5.014, -11.635], [6.22, 0.227, -11.657], [3.07, 2.903, -11.53], [1.717, 7.661, -10.65], [4.8, 2.646, -10.544], [4.851, 7.642, -10.543], [1.563, 5.5, -10.437], [1.346, 2.759, -10.468], [1.515, 0.641, -10.422], [4.723, 5.652, -10.41], [4.688, 0.642, -10.391], [4.729, 8.311, -8.688], [1.585, 8.312, -8.683], [4.706, 10.215, -8.644], [1.564, 10.219, -8.646], [4.712, 3.218, -8.648], [4.724, 5.114, -8.623], [1.573, 5.118, -8.578], [1.563, 3.24, -8.512], [6.28, 0.578, -7.705], [3.137, 0.577, -7.709], [3.154, 5.699, -7.704], [6.287, 5.703, -7.7], [0.012, 7.658, -7.75], [3.158, 7.655, -7.747], [3.152, 2.533, -7.72], [6.266, 2.535, -7.691], [3.144, 0.007, -5.906], [3.148, 8.307, -5.913], [3.148, 5.107, -5.902], [3.153, 3.21, -5.894], [-0.001, 0.004, -5.904], [0.0, 8.306, -5.912], [-0.002, 5.113, -5.9], [-0.008, 3.216, -5.884], [1.573, 7.647, -4.994], [1.573, 5.681, -4.994], [1.573, 2.55, -4.994], [1.573, 0.584, -4.994], [4.718, 7.647, -4.994], [4.718, 5.681, -4.994], [4.718, 2.55, -4.994], [4.718, 0.584, -4.994], [4.718, 0.012, -3.178], [4.718, 8.314, -3.178], [4.718, 5.109, -3.178], [4.718, 3.217, -3.178], [1.573, 0.012, -3.178], [1.573, 8.314, -3.178], [1.573, 5.109, -3.178], [1.573, 3.217, -3.178], [3.145, 7.647, -2.27], [3.145, 5.681, -2.27], [3.145, 2.55, -2.27], [3.145, 0.584, -2.27], [0.0, 7.647, -2.27], [0.0, 5.681, -2.27], [0.0, 2.55, -2.27], [0.0, 0.584, -2.27], [0.0, 0.012, -0.454], [0.0, 8.314, -0.454], [0.0, 5.109, -0.454], [0.0, 3.217, -0.454], [3.145, 0.012, -0.454], [3.145, 8.314, -0.454], [3.145, 5.109, -0.454], [3.145, 3.217, -0.454], [4.718, 7.647, 0.454], [4.718, 5.681, 0.454], [4.718, 2.55, 0.454], [4.718, 0.584, 0.454], [1.573, 7.647, 0.454], [1.573, 5.681, 0.454], [1.573, 2.55, 0.454], [1.573, 0.584, 0.454], [1.573, 0.012, 2.27], [1.573, 8.314, 2.27], [1.573, 5.109, 2.27], [1.573, 3.217, 2.27], [4.718, 0.012, 2.27], [4.718, 8.314, 2.27], [4.718, 5.109, 2.27], [4.718, 3.217, 2.27], [0.0, 7.647, 3.178], [0.0, 5.681, 3.178], [0.0, 2.55, 3.178], [0.0, 0.584, 3.178], [3.145, 7.647, 3.178], [3.145, 5.681, 3.178], [3.145, 2.55, 3.178], [3.145, 0.584, 3.178], [3.145, 0.012, 4.994], [3.145, 8.314, 4.994], [3.145, 5.109, 4.994], [3.145, 3.217, 4.994], [0.0, 0.012, 4.994], [0.0, 8.314, 4.994], [0.0, 5.109, 4.994], [0.0, 3.217, 4.994], [1.574, 7.649, 5.905], [1.574, 5.687, 5.906], [1.572, 2.556, 5.909], [1.573, 0.591, 5.891], [4.717, 7.65, 5.908], [4.717, 5.687, 5.906], [4.718, 2.556, 5.909], [4.718, 0.59, 5.893], [4.714, 10.209, 7.692], [1.575, 10.21, 7.689], [1.575, 5.108, 7.715], [4.713, 5.109, 7.716], [1.57, 3.217, 7.73], [4.714, 3.217, 7.731], [1.575, 8.314, 7.728], [4.714, 8.312, 7.734], [0.0, 0.604, 8.577], [3.143, 0.603, 8.583], [6.29, 5.688, 8.616], [0.004, 7.647, 8.644], [3.143, 5.688, 8.636], [6.288, 2.571, 8.666], [3.14, 7.651, 8.664], [3.142, 2.568, 8.668], [0.001, 10.206, 10.335], [3.144, 10.236, 10.36], [6.29, 5.091, 10.397], [3.143, 5.073, 10.427], [6.275, 3.217, 10.483], [0.01, 8.306, 10.461], [3.132, 3.203, 10.483], [3.13, 8.325, 10.488], [4.716, 0.512, 11.385], [1.578, 0.523, 11.399], [4.723, 7.698, 11.444], [4.722, 5.647, 11.415], [1.563, 5.603, 11.423], [1.547, 7.7, 11.547], [4.706, 2.634, 11.691], [1.553, 2.679, 11.714], [0.033, 10.209, 12.975], [3.11, 9.85, 13.053], [6.222, 5.522, 13.208], [3.041, 5.825, 13.232], [4.976, 8.042, 13.913], [1.346, 7.956, 13.99], [6.118, 2.444, 14.222], [1.902, 3.58, 14.524], [4.28, 3.914, 14.558], [4.945, 10.191, 15.23], [1.454, 10.205, 15.208], [4.716, 6.27, 15.36], [3.241, 1.793, 16.19], [3.149, 8.401, 16.202], [-0.031, 4.6, 16.44], [0.072, 8.178, 16.394], [2.996, 4.98, 16.681], [0.082, 1.594, 16.825], [4.573, 3.297, 18.274], [4.634, 9.979, 17.887], [4.824, 6.552, 17.968], [1.676, 3.265, 18.331], [1.723, 9.983, 17.818], [1.445, 6.588, 18.213], [3.119, 1.372, 19.506], [3.141, 8.24, 19.568], [3.128, 4.974, 19.85], [-0.034, 1.559, 19.778], [0.025, 8.46, 19.615], [-0.009, 4.969, 19.705], [4.774, 3.355, 21.355], [4.627, 9.858, 21.145], [4.813, 6.754, 21.246], [1.489, 3.28, 21.321], [1.654, 9.829, 21.385], [1.519, 6.783, 21.244]]}}], "notes_on_the_results": {"notes": ["in its cell the two crystals have mixed, so the interface isn't abrupt: the barrier there is that of the mixed layer found, and not of the contact's own crystal and face, and the interface energy includes the heat of that reaction, as far as this thin cell and short search let it go", "the search could add or remove atoms at the chemical potentials given, as if from a reservoir, and the interface energy includes what that gained; had the two crystals been their only source, with pure elements left over or the alloy's proportions shifted, the same cells would give −0.68 J/m², or less if those elements reacted in turn"]}, "run_times": ["structure search with the learned potential PET-MAD (190 atoms): 1,097 s on 16 vCPUs (AMD EPYC).", "r²SCAN relaxation in our DFT code (190 atoms): 270 s on 16 vCPUs (AMD EPYC).", "r²SCAN single point in our DFT code (190 atoms): 2,286 s on 16 vCPUs (Intel Xeon)."]}